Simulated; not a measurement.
{"material": "amorphous Ta₈₀Ti₂₀ oxide", "family": "optical oxide films and glasses", "design": {"base": "Ta", "second": "Ti", "second_percent": 20, "third": null, "third_percent": 0, "fourth": null, "fourth_percent": 0}, "nominal_atomic_percent": {"O": 70.59, "Ta": 23.53, "Ti": 5.88}, "method": "One cell of this glass, which learned potentials quenched from the melt and DFT then relaxed. One cell's values scatter about the glass's. Springs kept the hot anions from pairing. So fast a quench leaves more disorder than a real glass has, and the composition may really crystallise or unmix. VASP then calculated the cells in r²SCAN+rVV10 at one k-point, without spin. A cell counts as relaxed if no force is over 0.15 eV/Å. A learned potential proposes how the ions follow a strain or a field, and directions in which it slides are pinned. That can leave one cell's modulus a fifth too high. The moduli are Voigt's averages, an upper bound. Neighbours are counted within 1.32 times the cation's usual distance to its three nearest anions, and their means are over the cations. The mean bond length averages each kind of bond's median. The formation energy is from the elements' crystals and molecules, whose runs had their own cutoff and k-meshes, with no correction. The electrons' responses are plain r²SCAN's. The spectrum is of independent electrons on a finer mesh, with the empty bands raised by HSE06's shift. Tauc's line is fitted where α is 30,000 to 200,000 per cm, and no gap is given where it ends well below the cells' lowest transitions. The index is at 633 nm, from ε∞ in a finite field, with that spectrum's dispersion.", "check_against_measurements": {"summary": "Against measurements on dense films and bulk glasses of oxides and oxynitrides, this method's mean error, and its root-mean-square error in a change, were: density 1% low and 5% (45 cases); Young's modulus 18% low and 21% (29 cases); index 1% high and 3% (34 cases); dielectric constant κ 3% low and 37% (76 cases); Tauc gap 13% low and 23% (31 cases, and 1 with no value). Over amorphous materials of all sorts, they were 1% high and 2% for 50 bond lengths, and 1% high and 13% for 53 coordination numbers. No formation energy or thermal conductivity was compared.", "properties": {"density": {"bar": "met", "least_change_taken_as_resolved": "12%"}, "Young's modulus": {"bar": "missed, with an error in a change of 21% (23% among films), against a bar of 11% and 64% for predicting no change", "least_change_taken_as_resolved": "26%"}, "refractive index": {"bar": "missed, with an error in a change of 4.1% among films, against a bar of 3.5% and 19% for predicting no change", "least_change_taken_as_resolved": "7%"}, "dielectric constant κ": {"bar": "missed, with an error in a change of 37% (45% among films), against a bar of 15% and 90% for predicting no change", "least_change_taken_as_resolved": "57%"}, "Tauc gap": {"bar": "missed, with an error in a change of 23%, against a bar of 9% and 39% for predicting no change", "least_change_taken_as_resolved": "26%"}, "mean bond length": {"bar": "missed, with an error in a change of 2.7% among films, against a bar of 2% and 22% for predicting no change", "least_change_taken_as_resolved": "4%"}, "mean coordination number": {"bar": "missed, with an error in a change of 13% (15% among films), against a bar of 10% and 69% for predicting no change", "least_change_taken_as_resolved": "17%"}}}, "atoms_in_the_cell": {"O": 72, "Ta": 24, "Ti": 6}, "density_g_per_cm3": 6.911, "youngs_modulus_gpa": 100.963, "mean_coordination": 5.633, "mean_bond_length_angstrom": 1.953, "formation_energy_ev_per_atom": -3.063, "static_dielectric_constant": 18.752, "refractive_index": 2.149, "tauc_gap_ev": 4.38, "bulk_modulus_gpa": 74.901, "shear_modulus_gpa": 39.583, "electronic_dielectric_constant": 4.414, "hse06_gap_between_levels_at_gamma_ev": 4.361, "failures": [], "structure_from_the_learned_potential": {"cubic_cell_side_angstrom": 11.175, "positions_angstrom": {"O": [[3.312, 6.106, 8.905], [3.29, 8.377, 11.057], [8.238, 1.238, 4.657], [1.339, 11.098, 7.309], [7.574, 5.694, 1.585], [1.074, 8.647, 10.292], [4.619, 2.03, 9.943], [10.741, 1.987, 3.487], [3.744, 9.803, 6.461], [8.872, 8.233, 8.528], [10.56, 5.688, 1.239], [8.783, 0.084, 7.225], [10.379, 10.22, 9.104], [9.765, 3.411, 8.674], [4.496, 1.293, 1.306], [9.021, 8.036, 2.37], [0.014, 10.557, 0.397], [10.297, 4.803, 6.088], [7.074, 0.392, 2.637], [3.094, 1.506, 7.718], [7.788, 9.242, 4.029], [2.665, 8.756, 8.415], [3.653, 7.607, 2.941], [9.922, 8.02, 10.955], [1.853, 8.625, 5.049], [4.611, 3.734, 8.037], [9.365, 1.458, 0.78], [8.238, 10.092, 0.315], [6.207, 8.135, 7.852], [1.635, 2.854, 5.57], [9.511, 10.728, 2.639], [7.842, 6.69, 10.513], [6.447, 10.415, 5.862], [1.332, 8.682, 1.984], [7.694, 4.92, 4.305], [8.243, 3.061, 2.402], [5.501, 7.8, 4.856], [10.996, 3.581, 11.05], [10.19, 9.747, 5.474], [2.714, 11.1, 10.066], [3.202, 2.421, 3.11], [5.78, 3.908, 1.099], [5.553, 1.709, 6.204], [9.03, 5.715, 8.003], [8.774, 7.093, 5.589], [10.994, 7.375, 3.888], [5.972, 5.687, 9.302], [1.959, 6.013, 0.291], [3.839, 7.156, 6.588], [1.066, 3.632, 8.068], [9.232, 1.238, 9.564], [8.212, 3.264, 6.452], [1.131, 3.961, 2.595], [0.265, 6.452, 9.191], [2.026, 0.586, 1.193], [10.745, 1.458, 7.021], [1.196, 6.222, 6.866], [6.749, 5.783, 6.989], [7.037, 2.007, 8.446], [7.901, 3.989, 10.674], [4.536, 4.935, 5.845], [5.233, 5.361, 3.283], [4.794, 11.164, 3.954], [4.94, 11.091, 8.355], [1.813, 0.525, 3.829], [2.397, 3.265, 0.216], [2.379, 6.077, 4.274], [5.968, 2.602, 3.791], [3.578, 9.966, 1.709], [5.105, 6.578, 0.568], [0.254, 8.67, 7.444], [6.174, 8.897, 1.685]], "Ta": [[1.433, 2.448, 3.767], [11.044, 5.088, 7.802], [9.163, 6.788, 0.977], [9.42, 8.353, 4.438], [5.2, 1.868, 8.113], [9.081, 1.392, 2.928], [9.364, 2.895, 10.599], [6.417, 5.303, 0.034], [5.425, 8.962, 6.316], [7.768, 9.891, 2.208], [4.485, 8.183, 1.41], [6.334, 0.895, 4.715], [3.1, 10.666, 8.184], [7.605, 6.903, 8.571], [4.727, 5.526, 7.706], [3.431, 0.498, 2.788], [4.257, 6.268, 4.547], [1.991, 7.905, 6.779], [1.772, 9.817, 0.576], [8.352, 5.126, 6.01], [8.82, 1.944, 7.675], [10.585, 10.55, 7.183], [6.656, 4.033, 2.86], [3.267, 1.642, 11.166]], "Ti": [[9.639, 10.987, 10.84], [2.233, 7.073, 10.075], [10.633, 8.266, 9.312], [1.567, 7.613, 3.555], [1.072, 4.489, 0.891], [1.399, 2.073, 7.161]]}}, "structure_relaxed_by_dft": {"cubic_cell_side_angstrom": 11.158, "positions_angstrom": {"O": [[3.307, 6.091, 8.891], [3.289, 8.389, 11.023], [8.25, 1.225, 4.658], [1.335, 11.089, 7.327], [7.535, 5.685, 1.59], [1.064, 8.639, 10.28], [4.631, 1.994, 9.939], [10.73, 2.004, 3.481], [3.696, 9.791, 6.446], [8.857, 8.235, 8.502], [10.525, 5.656, 1.224], [8.756, 0.074, 7.229], [10.363, 10.2, 9.095], [9.753, 3.426, 8.655], [4.503, 1.284, 1.324], [8.98, 8.033, 2.359], [0.022, 10.561, 0.389], [10.297, 4.798, 6.076], [7.067, 0.397, 2.626], [3.104, 1.493, 7.715], [7.756, 9.237, 4.023], [2.664, 8.712, 8.41], [3.638, 7.593, 2.938], [9.898, 7.996, 10.939], [1.828, 8.616, 5.025], [4.62, 3.71, 8.034], [9.349, 1.45, 0.782], [8.226, 10.067, 0.294], [6.179, 8.124, 7.852], [1.639, 2.877, 5.583], [9.507, 10.694, 2.632], [7.806, 6.696, 10.501], [6.44, 10.391, 5.86], [1.331, 8.67, 1.976], [7.695, 4.923, 4.284], [8.236, 3.058, 2.387], [5.488, 7.81, 4.835], [11.022, 3.561, 11.007], [10.183, 9.749, 5.458], [2.717, 11.067, 10.075], [3.21, 2.433, 3.12], [5.756, 3.884, 1.091], [5.56, 1.691, 6.2], [9.025, 5.717, 7.989], [8.768, 7.105, 5.594], [10.95, 7.358, 3.848], [5.968, 5.668, 9.277], [1.959, 6.029, 0.304], [3.845, 7.153, 6.574], [1.079, 3.605, 8.094], [9.263, 1.25, 9.542], [8.19, 3.27, 6.443], [1.14, 3.985, 2.593], [0.27, 6.443, 9.174], [2.014, 0.608, 1.215], [10.721, 1.456, 7.012], [1.203, 6.188, 6.854], [6.74, 5.781, 6.972], [7.038, 2.015, 8.465], [7.909, 4.012, 10.668], [4.515, 4.918, 5.835], [5.223, 5.351, 3.282], [4.794, 11.132, 3.956], [4.946, 11.044, 8.334], [1.807, 0.543, 3.851], [2.418, 3.279, 0.226], [2.363, 6.068, 4.272], [5.965, 2.595, 3.796], [3.573, 9.962, 1.699], [5.081, 6.562, 0.565], [0.252, 8.649, 7.429], [6.163, 8.874, 1.666]], "Ta": [[1.438, 2.467, 3.777], [11.021, 5.06, 7.803], [9.13, 6.767, 0.978], [9.398, 8.361, 4.423], [5.202, 1.845, 8.098], [9.079, 1.386, 2.911], [9.366, 2.899, 10.594], [6.394, 5.283, 0.023], [5.394, 8.952, 6.316], [7.749, 9.87, 2.186], [4.468, 8.169, 1.401], [6.345, 0.88, 4.7], [3.093, 10.632, 8.179], [7.585, 6.903, 8.554], [4.72, 5.506, 7.685], [3.427, 0.505, 2.801], [4.248, 6.275, 4.541], [1.972, 7.881, 6.756], [1.784, 9.815, 0.568], [8.351, 5.132, 5.99], [8.801, 1.947, 7.66], [10.56, 10.539, 7.176], [6.644, 4.029, 2.846], [3.273, 1.64, 0.004]], "Ti": [[9.629, 10.971, 10.817], [2.237, 7.075, 10.048], [10.609, 8.244, 9.301], [1.542, 7.59, 3.539], [1.091, 4.49, 0.882], [1.404, 2.068, 7.167]]}}, "run_times": ["melt and quench on the learned potential PET-MAD-S 1.6 (with VASP's single points, to correct its pressure), 6 runs (102 atoms): 7,784 to 9,038 s each on 4 vCPUs (AMD EPYC).", "r²SCAN+rVV10 relaxation in VASP, 6 runs (102 atoms): 501 to 2,742 s each on 16 vCPUs (AMD EPYC, Intel Xeon).", "r²SCAN response to a field in VASP, 4 runs (102 atoms): 1,270 to 4,110 s each on 16 vCPUs (AMD EPYC, Intel Xeon).", "r²SCAN+rVV10 force constants in VASP, 4 runs (102 atoms): 548 to 1,206 s each on 16 vCPUs (AMD EPYC, Intel Xeon).", "r²SCAN+rVV10 elastic constants in VASP, 6 runs (102 atoms): 1,158 to 1,487 s each on 16 vCPUs (AMD EPYC, Intel Xeon).", "HSE06 levels in VASP, 4 runs (102 atoms): 323 to 392 s each on 16 vCPUs (AMD EPYC).", "r²SCAN optical spectrum in VASP, 4 runs (102 atoms): 634 to 1,005 s each on 16 vCPUs (AMD EPYC, Intel Xeon).", "r²SCAN response to a field in VASP (again, by damped steps, as the Born charges had missed their sum rule), 2 runs (102 atoms): 4,344 to 5,020 s each on 16 vCPUs (AMD EPYC)."]}